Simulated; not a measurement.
{"formula": "Nb2MnPd9", "space_group": "P4/mmm", "property": "magnetic ground state among collinear orders", "method": {"name": "r²SCAN", "program": "dft", "known_error": "On metals of V to Ni other than oxides and halides in our tests, it told rightly whether a magnet has a net moment or is an antiferromagnet in 82 of 96, made strong magnets' net moments 14% too large on average, and gave moments to 13 of 22 that have no magnetic order. Its competing phases and elements may have used any of our builds. Put on one zero, their energies agreed within 0.13 meV per atom in nine of ten, but about one magnetic run in fifty ended in another state."}, "notes": ["The moments are spins alone, and a site's is that within a sphere whose radius is about 0.4 of its atom's shortest bond.", "Plain r²SCAN's moments in the antiferromagnetic metals that we tested were about right where the measured ones are large, but 1 to 2 μB too high where those are about 2 μB or less. Plain r²SCAN also gives moments, small or large, to many metals that have no magnetic order."], "caution": "Some of these results are doubtful; see the notes after them.", "values": {"magnetic_order": "antiferromagnetic", "kind_of_order_is_decided_in_this_method": false, "net_moment_μB_per_formula_unit": 0.0, "site_moments_μB": {"Mn": [4.32, -4.32]}, "list_of_orders": [{"order": "the ground state's order (spins opposed in half of the Mn–Mn pairs at 3.93 Å and all at 11.81 Å)", "energy_meV_per_magnetic_atom": -3.8}, {"order": "spins opposed in half of the Mn–Mn pairs at 3.93 Å and none at 11.81 Å", "energy_meV_per_magnetic_atom": -3.3}, {"order": "spins opposed in none of the Mn–Mn pairs at 3.93 Å and all at 11.81 Å", "energy_meV_per_magnetic_atom": -0.9}, {"order": "parallel spins", "energy_meV_per_magnetic_atom": 0}, {"order": "spins opposed in all of the Mn–Mn pairs at 3.93 Å and none at 11.81 Å", "energy_meV_per_magnetic_atom": 32}]}, "structure": {"cell": {"a": 3.928, "c": 11.81}, "sites": [["Nb", "2g", 0, 0, 0.3258], ["Mn", "1a", 0, 0, 0], ["Pd", "1c", 0.5, 0.5, 0], ["Pd", "2e", 0, 0.5, 0.5], ["Pd", "2h", 0.5, 0.5, 0.3367], ["Pd", "4i", 0, 0.5, 0.1703]], "relaxed_in": "r²SCAN", "starting_structure": "a calculated one from the Alexandria database"}, "ground_state": {"method": "r²SCAN", "program": "dft", "energy_above_hull_meV_per_atom": 22}, "notes_on_the_results": {"notes": ["By their coarse meshes of k-points, the list's energies can be several meV off.", "The magnetic order is undecided, since the lowest states are too close to rank with confidence. One of them has a net moment of 5.1 μB per formula unit, and the values are for another. Spins are opposed in half of the Mn–Mn pairs at 3.93 Å and in all at 5.55 Å. The spins form alternating (101) layers, 3.7 Å apart.", "This is the lowest state found from seven collinear starts. The list's distances and energies, per Mn, are from rougher runs with fewer k-points, on the structure relaxed from parallel spins. With the full k-points, and relaxed only where that promised a gain, this state lies 2.5 meV per Mn below parallel spins. Relaxing this order promised next to no gain, so its structure is the one to which the parallel start relaxed. The list leaves out further states, from +13.2 up."]}}